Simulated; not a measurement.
{"formula": "C38H30S2", "space_group": "P-1", "property": "band gap under pressure", "method": {"name": "r²SCAN+rVV10, from cells of slightly less and more volume with the shape and atoms relaxed, at 0 K", "program": "dft", "known_error": "In our tests of r²SCAN on nine mostly stiff crystals without moments, the gap's dE/d ln V was on average 1.0 eV from the measured one and its dE/dP 7 meV per GPa, though a soft crystal's error per GPa can be many times that."}, "notes": ["Its molecules, chains or layers are only weakly bound to one another, so the modulus, and any slope per GPa, is rough."], "caution": "Some of these results are doubtful; see the notes after them.", "values": {"gap_slope_with_pressure_meV_per_GPa": null, "gap_slope_with_log_volume_eV": null, "least_direct_gap_slope_with_log_volume_eV": 0.52, "hydrostatic_bulk_modulus_GPa": 11.2}, "structure": {"cell": {"a": 6.643, "b": 7.882, "c": 12.85, "alpha": 83.31, "beta": 90.87, "gamma": 83.2}, "sites": [["C", "2i", 0.0309, 0.0262, 0.1933], ["C", "2i", 0.0552, 0.7381, 0.9473], ["C", "2i", 0.0772, 0.1233, 0.098], ["C", "2i", 0.1509, 0.9307, 0.7591], ["C", "2i", 0.18, 0.5134, 0.2158], ["C", "2i", 0.1959, 0.8861, 0.2228], ["C", "2i", 0.2117, 0.7652, 0.3194], ["C", "2i", 0.2135, 0.5868, 0.3164], ["C", "2i", 0.2371, 0.6949, 0.8979], ["C", "2i", 0.2307, 0.8279, 0.417], ["C", "2i", 0.2328, 0.4771, 0.4097], ["C", "2i", 0.2424, 0.0152, 0.4236], ["C", "2i", 0.248, 0.7129, 0.5086], ["C", "2i", 0.2483, 0.5368, 0.5068], ["C", "2i", 0.2668, 0.4139, 0.6054], ["C", "2i", 0.2841, 0.7904, 0.8052], ["C", "2i", 0.2713, 0.0447, 0.067], ["C", "2i", 0.3339, 0.8995, 0.1448], ["C", "2i", 0.4123, 0.0646, 0.9919], ["H", "2i", 0.0196, 0.6645, 0.0198], ["H", "2i", 0.0312, 0.566, 0.1808], ["H", "2i", 0.0946, 0.0925, 0.4091], ["H", "2i", 0.1904, 0.0064, 0.6879], ["H", "2i", 0.2423, 0.4813, 0.6745], ["H", "2i", 0.1561, 0.3222, 0.6042], ["H", "2i", 0.1821, 0.374, 0.23], ["H", "2i", 0.23, 0.3406, 0.4066], ["H", "2i", 0.2643, 0.7621, 0.5834], ["H", "2i", 0.2982, 0.0356, 0.501], ["H", "2i", 0.2927, 0.5425, 0.1573], ["H", "2i", 0.3429, 0.5868, 0.9322], ["H", "2i", 0.344, 0.0672, 0.3651], ["H", "2i", 0.4272, 0.7557, 0.7688], ["H", "2i", 0.4177, 0.3409, 0.6134], ["S", "2i", 0.4308, 0.2097, 0.8807]], "relaxed_in": "r²SCAN+rVV10", "starting_structure": "a measured one from the Crystallography Open Database"}, "ground_state": {"method": "r²SCAN+rVV10", "program": "dft", "energy_above_hull_meV_per_atom": 147, "band_gap_eV": 1.11, "magnetic_order": "none"}, "notes_on_the_results": {"notes": ["With 2% less and more volume (steps of 0.02 in ln V), and the shape and atoms relaxed, the pressure changes by +0.25 and −0.20 GPa, which is a bulk modulus of 11.2 GPa. Each 1% of volume changes a by 0.55%, b by 0.26% and c by 0.21%, and the angles too.", "The r²SCAN+rVV10 gap changes by −29 meV when squeezed and by +21 meV when stretched. Those make no single slope, as the bottom of the conduction bands moves to another k-point when stretched. The squeezed side alone gives a dE/d ln V of 1.47 eV and the stretched side 1.06, and neither counts as a result.", "The least direct gap changes by −10 meV when squeezed and by +10 meV when stretched, so its dE/d ln V is 0.52 eV and its dE/dP is −46.1 meV per GPa.", "A slope of under 1 eV in the volume is within the method's error, so even its sign is unsure.", "The remaining notes are on the crystal's structure and ground state.", "Its volume ends 7% smaller and its cell's a ends 6% shorter than in the measured structure from which it began. The calculation leaves out thermal and zero-point expansion.", "In our tests on crystals of molecules, so narrow a gap in r²SCAN+rVV10 was typically 25 to 40% narrower than HSE06's, which may itself be too narrow."]}, "run_times": {"this_property": ["r²SCAN+rVV10 relaxation in a fixed cell, 11 runs (70 atoms, 60 k-points): from 38 s (1 step) to 6.3 min (9 steps) on 16 vCPUs (Intel Xeon), summing to 23 min.", "r²SCAN+rVV10 single point with band energies, 3 runs (70 atoms, 18 k-points): from 16 s (bands at 37 k-points) to 22 s (bands at 36 k-points) on 16 vCPUs (Intel Xeon), summing to 57 s.", "Together these used 6.3 vCPU-hours."]}}